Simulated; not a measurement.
{"formula": "YNbON2", "space_group": "P1", "property": "Bader charges", "method": {"name": "r²SCAN, with Bader's analysis of the density", "program": "our DFT code", "known_error": "In our tests on over 100 crystals, our DFT code's and VASP's mean charges of an element differed by 0.01 e in the median, and by about 0.3 e at most, in perchlorates, where our DFT code's match a calculation with all the electrons."}, "notes": ["Sites are numbered by element in the order of the structure's list, and are given only where an element's atoms differ by 0.05 e or more.", "A Bader charge is not an oxidation state: in a salt it's usually smaller, and in an alloy it also counts how the atoms share the space.", "Our own script averages the atoms' charges, and gives any maximum of the density on a bond between two like atoms of a non-metal or metalloid to those atoms.", "The remaining notes are on the crystal's structure and ground state.", "The gap in r²SCAN is typically 20 to 30% too narrow, by our tests."], "structure": {"cell": {"a": 7.886, "b": 7.897, "c": 7.991, "alpha": 87.7, "beta": 89.93, "gamma": 89.83}, "sites": [["Y", "1a", 0, 0, 0], ["Y", "1a", 0.0062, 0.4929, 0.0077], ["Y", "1a", 0.0036, 0.9844, 0.5162], ["Y", "1a", 0.0112, 0.5124, 0.5017], ["Y", "1a", 0.4997, 0.4205, 0.4596], ["Y", "1a", 0.5087, 0.9437, 0.438], ["Y", "1a", 0.5046, 0.4349, 0.9483], ["Y", "1a", 0.5149, 0.9324, 0.9611], ["Nb", "1a", 0.2474, 0.2059, 0.2197], ["Nb", "1a", 0.2511, 0.2077, 0.7183], ["Nb", "1a", 0.2596, 0.734, 0.7208], ["Nb", "1a", 0.2701, 0.7162, 0.2128], ["Nb", "1a", 0.7411, 0.6977, 0.2235], ["Nb", "1a", 0.7415, 0.7132, 0.714], ["Nb", "1a", 0.7617, 0.2268, 0.7132], ["Nb", "1a", 0.774, 0.227, 0.2289], ["O", "1a", 0.0086, 0.7502, 0.1558], ["O", "1a", 0.0111, 0.6344, 0.7655], ["O", "1a", 0.1988, 0.4644, 0.2907], ["O", "1a", 0.3227, 0.4615, 0.6861], ["O", "1a", 0.5047, 0.2914, 0.2023], ["O", "1a", 0.507, 0.1783, 0.8147], ["O", "1a", 0.693, 0.9627, 0.1858], ["O", "1a", 0.8162, 0.9612, 0.7882], ["N", "1a", 0.0067, 0.1382, 0.268], ["N", "1a", 0.0072, 0.2536, 0.6691], ["N", "1a", 0.2, 0.7598, 0.489], ["N", "1a", 0.1975, 0.9636, 0.7862], ["N", "1a", 0.2072, 0.2701, 0.9896], ["N", "1a", 0.3096, 0.6563, 0.987], ["N", "1a", 0.3164, 0.9641, 0.1831], ["N", "1a", 0.3165, 0.1689, 0.4906], ["N", "1a", 0.5059, 0.6731, 0.3001], ["N", "1a", 0.5076, 0.7904, 0.6981], ["N", "1a", 0.6967, 0.1612, 0.4903], ["N", "1a", 0.6975, 0.4651, 0.684], ["N", "1a", 0.7081, 0.6666, 0.9863], ["N", "1a", 0.8049, 0.2582, 0.99], ["N", "1a", 0.8179, 0.4638, 0.2851], ["N", "1a", 0.8147, 0.7656, 0.4858]], "relaxed_in": "r²SCAN", "starting_structure": "a calculated one from the Open Quantum Materials Database"}, "values": {"mean_charges_e": {"Y": 2.14, "Nb": 2.53, "O": -1.39, "N": -1.64}, "charges_of_unlike_sites_e": {"Y1": 2.16, "Y2": 2.15, "Y3": 2.09, "Y4": 2.15, "Y5": 2.14, "Y6": 2.11, "Y7": 2.17, "Y8": 2.15}, "mean_basin_volumes_Å3": {"Y": 12.6, "Nb": 9.6, "O": 12.6, "N": 13.7}}, "ground_state": {"method": "r²SCAN", "program": "our DFT code", "energy_above_hull_meV_per_atom": 48, "magnetic_order": "none"}, "run_times": {"this_property": ["Our DFT code, r²SCAN single point with Bader charges (40 atoms, 90 k-points): 76 s on 16 vCPUs (Intel Xeon)."]}}